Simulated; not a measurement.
{"formula": "Sr4P2Se", "space_group": "Fd-3m", "property": "band gap", "method": {"name": "HSE06, without phonons or spin–orbit coupling, but for the values that name the coupling", "program": "dft", "known_error": "In our tests on 150 semiconductors to which it gave 1 to 4 eV, HSE06 missed the measured gap by 0.3 eV on average, and was up to about 1 eV too narrow in ionic ones."}, "values": {"band_gap_eV": 1.82, "gap_type": "indirect, but nearly direct", "valence_top_at": "L", "conduction_bottom_at": "Γ", "least_direct_gap_eV": 1.83, "least_direct_gap_at": "Γ", "band_gap_with_spin_orbit_eV": 1.82}, "structure": {"origin_choice": 2, "cell": {"a": 12.725}, "sites": [["Sr", "32e", 0.2363, 0.2363, 0.2363], ["P", "16c", 0, 0, 0], ["Se", "8b", 0.375, 0.375, 0.375]], "relaxed_in": "r²SCAN+rVV10", "starting_structure": "a calculated one from the Alexandria database"}, "ground_state": {"method": "r²SCAN+rVV10", "program": "dft", "energy_above_hull_meV_per_atom": 95, "band_gap_eV": 1.39, "magnetic_order": "none"}, "notes_on_the_results": {"notes": ["Spin–orbit coupling doesn't change the gap in r²SCAN on this structure, and so is taken not to change HSE06's."]}, "run_times": {"this_property": ["HSE06 single point with band energies (14 atoms, 3×3×3 k-mesh, bands at 3 k-points): 54 s on 16 vCPUs (AMD EPYC).", "r²SCAN single point, 2 runs (14 atoms): 10 s (16 k-points) and 15 s (5×5×5 k-mesh) on 4 vCPUs (AMD EPYC).", "r²SCAN single point with band energies, 2 runs (14 atoms, 16 k-points): 17 s (bands at 12 k-points) and 20 s (bands at 22 k-points) on 4 vCPUs (AMD EPYC).", "r²SCAN+SOC single point with band energies (14 atoms, 16 k-points, with a search for the band edges over many further k-points): 13 s on 16 vCPUs (AMD EPYC).", "Together these used 22 vCPU-minutes.", "Of these, the runs added for a study of the band edges with spin–orbit coupling (methods run: r²SCAN, r²SCAN+SOC) used 7.6 vCPU-minutes.", "A calculation may also rest on runs that weren't added for it."]}}